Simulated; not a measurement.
{"formula": "LaNbB4", "space_group": "P6/mmm", "property": "Bader charges", "method": {"name": "r²SCAN, with Bader's analysis of the density", "program": "our DFT code", "known_error": "In our tests on over 100 crystals, our DFT code's and VASP's mean charges of an element differed by 0.01 e in the median, and by about 0.3 e at most, in perchlorates, where our DFT code's match a calculation with all the electrons."}, "notes": ["A Bader charge is not an oxidation state: in a salt it's usually smaller, and in an alloy it also counts how the atoms share the space.", "Our own script averages the atoms' charges, and gives any maximum of the density on a bond between two like atoms of a non-metal or metalloid to those atoms.", "Electrons between the atoms, as in an electride, count as an atom's unless the density has a maximum there."], "structure": {"cell": {"a": 3.149, "c": 7.843}, "sites": [["La", "1a", 0, 0, 0], ["Nb", "1b", 0, 0, 0.5], ["B", "4h", "1/3", "2/3", 0.2889]], "relaxed_in": "r²SCAN", "starting_structure": "a calculated one from the Open Quantum Materials Database"}, "values": {"mean_charges_e": {"La": 1.06, "Nb": 1.53, "B": -0.65}, "mean_basin_volumes_Å3": {"La": 18.6, "Nb": 11.5, "B": 9.3}}, "ground_state": {"method": "r²SCAN", "program": "our DFT code", "energy_above_hull_meV_per_atom": 40, "magnetic_order": "none"}, "run_times": {"this_property": ["Our DFT code, r²SCAN single point with Bader charges (6 atoms, 1,792 k-points): 10 s on 4 vCPUs (Intel Xeon)."]}}